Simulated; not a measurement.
{"formula": "SbPS4", "space_group": "P-1", "property": "point defect", "of": {"defect": "interstitial S"}, "method": {"name": "r²SCAN+rVV10 supercell at one k-point, searched from several starting structures in PBEsol, corrected for its size, and set against HSE06's band edges", "program": "VASP 6.6.1, with our DFT code for the band edges and the permittivity, and pydefect 0.10.1 for the correction", "known_error": "This sort of defect wasn't checked systematically, but donors' levels deeper than 0.1 eV were 0.4 eV from measured ones on average, and anion vacancies' 0.6 eV; formation energies were 0.5 eV off for Schottky and Frenkel pairs, nearly all in halides, and a like calculation of neutral oxygen vacancies was 0.8 eV off."}, "notes": ["Charges from +2 to −2 were calculated, in a supercell of 144 atoms whose images lie 12.6 Å apart. There, at one mean-value k-point, away from Γ, VASP relaxed 16 defect structures with PBEsol, and then, with r²SCAN+rVV10, the best at each charge that the defect held. A relaxation stops, often at its first step in the second functional, once it is predicted to gain under 4 meV more in the first or 8 meV in the second, and that gain is counted. One that runs out of steps may have up to 50 meV left. The size correction (after Kumagai and Oba) uses a static permittivity of 7 to 22 by axis.", "The remaining notes are on the crystal's structure and ground state.", "The gap in r²SCAN+rVV10 is typically 20 to 30% too narrow, by our tests."], "caution": "Some of these results are doubtful; see the notes after them.", "structure": {"cell": {"a": 6.322, "b": 13.014, "c": 22.477, "alpha": 89.91, "beta": 90.07, "gamma": 93.39}, "sites": [["Sb", "2i", 0.085, 0.4965, 0.3203], ["Sb", "2i", 0.1194, 0.773, 0.0878], ["Sb", "2i", 0.1436, 0.9837, 0.342], ["Sb", "2i", 0.3522, 0.9945, 0.8212], ["Sb", "2i", 0.385, 0.2706, 0.5869], ["Sb", "2i", 0.4142, 0.4834, 0.8418], ["P", "2i", 0.066, 0.4323, 0.1751], ["P", "2i", 0.114, 0.7965, 0.4467], ["P", "2i", 0.1411, 0.023, 0.1287], ["P", "2i", 0.3572, 0.9337, 0.6752], ["P", "2i", 0.3999, 0.2946, 0.9451], ["P", "2i", 0.4267, 0.5197, 0.6295], ["S", "2i", 0.0066, 0.5787, 0.1997], ["S", "2i", 0.0317, 0.76, 0.3612], ["S", "2i", 0.0502, 0.9126, 0.1895], ["S", "2i", 0.1194, 0.9032, 0.8997], ["S", "2i", 0.1548, 0.1983, 0.5022], ["S", "2i", 0.1578, 0.9253, 0.6037], ["S", "2i", 0.189, 0.1911, 0.9845], ["S", "2i", 0.2133, 0.6468, 0.8476], ["S", "2i", 0.2424, 0.6308, 0.6615], ["S", "2i", 0.1953, 0.8671, 0.7469], ["S", "2i", 0.2645, 0.4458, 0.5601], ["S", "2i", 0.2671, 0.4364, 0.943], ["S", "2i", 0.211, 0.3665, 0.2474], ["S", "2i", 0.282, 0.938, 0.4431], ["S", "2i", 0.2838, 0.9471, 0.0599], ["S", "2i", 0.2626, 0.424, 0.1036], ["S", "2i", 0.301, 0.6949, 0.4873], ["S", "2i", 0.2962, 0.4068, 0.3998], ["S", "2i", 0.3539, 0.1345, 0.1595], ["S", "2i", 0.3331, 0.7017, 0.0025], ["S", "2i", 0.3852, 0.1469, 0.348], ["S", "2i", 0.4526, 0.0795, 0.7004], ["S", "2i", 0.4726, 0.2599, 0.8594], ["S", "2i", 0.4906, 0.409, 0.6901]], "relaxed_in": "r²SCAN+rVV10", "starting_structure": "a measured one from the Crystallography Open Database"}, "values": {"host_band_gap_eV": 2.75, "stable_charges": [2, 1, 0, -2], "transition_levels": [{"charges": "+2/+1", "above_valence_band_eV": 0.7, "below_conduction_band_eV": 2.05}, {"charges": "+1/0", "above_valence_band_eV": 0.72, "below_conduction_band_eV": 2.03}, {"charges": "0/-2", "above_valence_band_eV": 1.8, "below_conduction_band_eV": 0.94}], "formation_energy_with_fermi_level_at_valence_band_top_eV": {"+2": -0.44, "+1": 0.26, "0": 0.98, "-1": 3.17, "-2": 4.59}, "formation_energy_with_fermi_level_in_mid_gap_eV": 0.98, "growth_for_these_energies": {"favours_the_defect": "most", "chemical_potentials_from_elements_at_0_K_eV": {"S": 0.0}, "in_equilibrium_with": ["elemental S"]}, "opposite_growth": {"chemical_potentials_from_elements_at_0_K_eV": {"S": -0.44}, "in_equilibrium_with": ["elemental P", "solid Sb₂S₃ from the Materials Project"], "adds_to_formation_energy_eV": 0.44}, "unpaired_electrons": {"+2": 0, "+1": 1, "0": 0, "-2": 0}, "capture_of_a_carrier": {"charge_before": -2, "captures": "hole", "zero_phonon_line_eV": 1.42, "relaxation_energy_eV": 0.67, "mean_phonon_energy_meV": 15, "huang_rhys_factor": 43.6, "classical_barrier_to_nonradiative_capture_eV": 0.2, "emission_peak_if_radiative_eV": 0.74, "emission_width_at_300_K_eV": 0.45}}, "ground_state": {"method": "r²SCAN+rVV10", "program": "our DFT code", "energy_above_hull_meV_per_atom": 0, "magnetic_order": "none"}, "notes_on_the_results": {"notes": ["Aligned by the mean electrostatic potential, HSE06's valence-band top lies 0.31 eV below r²SCAN+rVV10's, and its conduction-band bottom 0.25 eV above r²SCAN+rVV10's, whose gap is 2.19 eV with the supercell's settings. These values leave out spin–orbit coupling, which narrows the ground state's gap by 0.04 eV. Unless it is said below, a deep level stays put while those edges move, so its depth changes by that edge's shift.", "The level (0/−2) takes more than one electron at once (negative U), and there the charge −1 lies 0.39 eV higher.", "At a charge of −2, it has 2 Sb at 2.50 to 2.65 Å and 2 S at 2.96 to 3.01 Å, and one Sb atom has moved 1.2 Å towards it. At a charge of 0, it has 1 S at 2.02 Å, and 2 S atoms have moved 0.7 to 0.8 Å off their sites. At a charge of +1, with one unpaired electron and 54% of the atoms' spin on one S, it has 1 S at 1.96 Å. At a charge of +2, it has 2 S at 2.04 to 2.11 Å.", "At a charge of −2 the defect can capture a hole from the valence-band top, which frees 1.42 eV. The atoms then move, by 8.1 amu^½ Å in mass-weighted distance, and give 0.67 eV to phonons, so the emission peaks at 0.74 eV. Of that relaxation, 0.13 eV is the correction for the cell's size, mostly for the ions' polarisation beyond it. The motion and its forces are only those within the cell. By the forces that set off that motion, the phonons' mean energy is 15 meV, and so the Huang–Rhys factor is 44. That makes the band 0.24 eV wide at half its height in the cold, and 0.45 eV at 300 K. The two states' parabolas cross 0.20 eV up, which is the classical barrier to capture without light. Any error in HSE06's gap passes into these energies. This capture is at the level (−1/−2), 1.42 eV above the valence-band top and 1.33 eV below the conduction-band bottom. That isn't among the levels above, since the state at a charge of −1 misses being stable by 0.39 eV where it comes nearest. In that state, with one unpaired electron and 75% of the atoms' spin on two S, it has 2 S at 2.58 to 3.02 Å and 2 Sb at 2.65 to 2.91 Å, and 3 S atoms have moved 0.7 to 0.8 Å off their sites. Stiff modes rule the phonons' mean energy, so the Huang–Rhys factor is a lower bound. In our tests in GaN, this method's emission peaks were 0.15 to 0.9 eV too low.", "With the Fermi level less than 0.22 eV above the valence-band top, or less than 0.45 eV below the conduction-band bottom, its energy is below zero, so it would form until it had pushed the Fermi level back.", "The charge +1 is stable by only 0.01 eV, which is within this method's error, so it may not be stable at all. Each charge's spin was chosen at a k-point that splits degenerate levels, and in PBEsol unless another came close there, so a higher one may be the true one. Only its likeliest places were calculated, so a lower one may have been missed. Only the nearest neighbours are listed, so longer bonds may be left out. HSE06 often makes so wide a gap too narrow, by a few tenths of an eV or, in the widest, by over 2 eV, so levels may lie further from one edge or both than is given, and one just inside the true gap may be missed. The edges' error also passes into the formation energies of charged states, and of those with a shallow or localised carrier."]}, "run_times": {"this_property": ["Our DFT code, r²SCAN single point, 2 runs (72 atoms): 3 s (6 k-points) and 3 s (24 k-points) on one H100 GPU.", "Our DFT code, r²SCAN single point with band energies, 3 runs (72 atoms, 6 k-points): from 24 s (bands at 14 k-points) to 55 s (bands at 32 k-points) on 16 vCPUs (AMD EPYC), summing to 2.2 min.", "Our DFT code, r²SCAN single point with band energies (72 atoms, 12 k-points, bands at 4 k-points): 4 s on one H100 GPU.", "Our DFT code, HSE06 single point (72 atoms, 4 k-points): 5.5 min on 32 vCPUs (AMD EPYC).", "Our DFT code, r²SCAN DFPT Γ-point phonons, permittivity and Born charges with their ground state (72 atoms, 8 k-points, further k-points of its own for the field's response): 53 min on 16 vCPUs (Intel Xeon).", "pydefect, finite-size charge corrections, 17 runs: 2 to 5 s each on 4 vCPUs, summing to 54 s.", "Its runs, timed or not, include those on the perfect crystal, and any on an element, but not those behind its hull of competing phases."]}}